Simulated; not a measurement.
{"formula": "Mg6AgAu", "space_group": "P-6m2", "property": "Bader charges", "method": {"name": "r²SCAN, with Bader's analysis of the density", "program": "our DFT code", "known_error": "In our tests on over 100 crystals, our DFT code's and VASP's mean charges of an element differed by 0.01 e in the median, and by about 0.3 e at most, in perchlorates, where our DFT code's match a calculation with all the electrons."}, "notes": ["A Bader charge is not an oxidation state: in a salt it's usually smaller, and in an alloy it also counts how the atoms share the space.", "Our own script averages the atoms' charges, and gives any maximum of the density on a bond between two like atoms of a non-metal or metalloid to those atoms.", "Electrons between the atoms, as in an electride, count as an atom's unless the density has a maximum there.", "The values leave out spin–orbit coupling."], "structure": {"cell": {"a": 6.087, "c": 4.822}, "sites": [["Mg", "3j", 0.4941, 0.5059, 0], ["Mg", "3k", 0.8382, 0.1618, 0.5], ["Ag", "1a", 0, 0, 0], ["Au", "1d", "1/3", "2/3", 0.5]], "relaxed_in": "r²SCAN", "starting_structure": "a calculated one from the Open Quantum Materials Database"}, "values": {"mean_charges_e": {"Mg": 1.34, "Ag": -3.98, "Au": -4.04}, "mean_basin_volumes_Å3": {"Mg": 8.4, "Ag": 52.3, "Au": 52.1}}, "ground_state": {"method": "r²SCAN", "program": "our DFT code", "energy_above_hull_meV_per_atom": 44, "magnetic_order": "none"}, "run_times": {"this_property": ["Our DFT code, r²SCAN single point with Bader charges (8 atoms, 640 k-points): 25 s on 4 vCPUs (AMD EPYC)."]}}